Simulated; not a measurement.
{"formula": "Ba2Pd6GaAs", "space_group": "R-3m", "property": "orbital make-up of the electronic states", "method": {"name": "r²SCAN, with Löwdin's projections of the states", "program": "our DFT code", "known_error": "In our tests on 61 crystals, our DFT code and VASP agreed within 0.05 eV on a centre and 1 point on a share nine times in ten, but another choice of orbitals often changes a share by 10 to 60% of itself, and typically moves a centre by 0.1 eV, or by 0.3 for an early metal's d and 0.7 for a metal's p."}, "notes": ["Our DFT code projects the states on free atoms' orbitals, made orthogonal by Löwdin's method, and our own script averages over energy, so counts and shares are approximate.", "A shell's centre is the mean energy of the middle 80% of its filled states, over all its element's atoms, and its marks are the means around their 10% and 90% points. Its count includes its share of the bonds, so a formally empty shell has one too.", "Energies are from the Fermi level, and states are counted down to −12 eV, or −17 for Ba 5p, Ga 4s, Ga 4p, As 4s and As 4p. A shell may have gaps between its marks, so its centre is a mean and needn't be a level. Weight in a distant band can pull a mark far out, and the centre too.", "Densities of states are of both spins, and are converged to about 5%, except beside narrow peaks and in dips. Those at the Fermi level are averaged over about 0.1 eV, so beside a steep edge they take in its tail.", "The rest of the states lies in shells that aren't named, such as most elements' outer s, or in no orbital, as between the atoms. Most metals' empty p shells aren't projected on, so their neighbours' counts and shares take in part of that weight.", "The empty d shell of Ba is projected on for the shares, and not for the counts.", "The d shell of Ba is wide enough to take in part of the neighbours' states, so its weight at the Fermi level can be too high.", "These states are calculated without spin–orbit coupling, which would split Ba 5p."], "caution": "Some of these results are doubtful; see the notes after them.", "structure": {"cell": {"a": 6.667, "c": 17.082}, "sites": [["Ba", "6c", 0, 0, 0.2833], ["Pd", "18h", 0.1364, 0.8636, 0.114], ["Ga", "3a", 0, 0, 0], ["As", "3b", 0, 0, 0.5]], "relaxed_in": "r²SCAN", "starting_structure": "a calculated one from the Alexandria database"}, "values": {"filled_shells": {"Ba 5p": {"electrons_per_atom": 6.0, "centre_eV": -13.52, "lower_mark_eV": -13.7, "upper_mark_eV": -13.2}, "Pd 4d": {"electrons_per_atom": 9.5, "centre_eV": -2.53, "lower_mark_eV": -4.1, "upper_mark_eV": -1.3}, "Ga 4s": {"electrons_per_atom": 1.2, "centre_eV": -6.81, "lower_mark_eV": -7.5, "upper_mark_eV": -3.2}, "Ga 4p": {"electrons_per_atom": 2.3, "centre_eV": -2.51, "lower_mark_eV": -4.8, "upper_mark_eV": -0.6}, "As 4s": {"electrons_per_atom": 1.5, "centre_eV": -11.87, "lower_mark_eV": -12.0, "upper_mark_eV": -8.0}, "As 4p": {"electrons_per_atom": 3.9, "centre_eV": -3.63, "lower_mark_eV": -5.6, "upper_mark_eV": -0.4}}, "states_at_the_fermi_level_per_eV_per_atom": 0.14, "mean_states_per_eV_per_atom_in_ranges_from_the_fermi_level": {"−1.5 to 0 eV": 0.8, "−0.3 to 0 eV": 0.64, "0 to 0.3 eV": 0.054, "0 to 1.5 eV": 0.32}, "shares_at_the_fermi_level_percent": {"Pd 4d": 54, "As 4p": 18, "Ba 5d": 9, "Ga 4p": 5, "the rest": 13}, "states_at_the_fermi_level_per_eV_per_atom_of_its_element": {"Ba 5d": 0.066, "Pd 4d": 0.13, "Ga 4s": 0.001, "Ga 4p": 0.065, "As 4s": 0.001, "As 4p": 0.25}}, "ground_state": {"method": "r²SCAN", "program": "our DFT code", "energy_above_hull_meV_per_atom": 31, "magnetic_order": "none"}, "notes_on_the_results": {"notes": ["Averaged over about 0.1 eV, the curve that gives the ranges' means has 0.319 at its own Fermi level, so the figures at the Fermi level depend much on how the states are smeared and sampled.", "Within 1.5 eV of the Fermi level the density of states, per eV and atom and averaged over about 0.1 eV, is highest (2.38) at the lower end of that range. Within 1.5 eV of the Fermi level it is lowest (0.053) at +0.15 eV.", "The remaining notes are on the crystal's structure and ground state.", "The ground state's bands, in r²SCAN, touch or overlap only slightly, and that functional can close a real gap."]}, "run_times": {"this_property": ["Our DFT code, r²SCAN single point with density of states, 2 runs (10 atoms, 7×7×7 k-mesh, 12×12×12 k-mesh for the density of states): 22 to 25 s each on 16 vCPUs (AMD EPYC).", "Of these, the runs added for the analysis of the shells (methods run: r²SCAN) used 6.7 vCPU-minutes.", "Of these, the runs added for the analysis of the Fermi level (methods run: r²SCAN) used 5.9 vCPU-minutes.", "A calculation may also rest on runs that weren't added for it."]}}